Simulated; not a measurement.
{"formula": "CuAuAl", "space_group": "Ama2", "property": "plasma frequency and Fermi velocity", "method": {"name": "r²SCAN", "program": "The DFT code and BoltzTraP2 26.3.1", "known_error": "In our tests on 28 metals, its plasma frequencies missed the measured ones by 13% in the median and were mostly too high, most of all in the magnets Fe and FeSn, at 1.7 and 2.6 times the measured."}, "notes": ["BoltzTraP2 interpolated the bands from 372 irreducible k-points. The sums over the Fermi surface are at 300 K, without spin–orbit coupling. The plasma frequency is Drude's, unscreened. All electrons are taken to have one mean free path λ, which isn't calculated. Correlations that make electrons heavier are left out."], "values": {"plasma_frequency_eV": 7.4, "rms_fermi_velocity_1e5_m_per_s": 10.8, "resistivity_times_mean_free_path_1e-16_ohm_m2": 9.93, "lowest_plasma_frequency_eV": 6.54, "highest_plasma_frequency_eV": 8.02, "resistivity_times_mean_free_path_along_best_axis_1e-16_ohm_m2": 8.73, "resistivity_times_mean_free_path_along_worst_axis_1e-16_ohm_m2": 12.2}, "structure": {"cell": {"a": 4.507, "b": 4.635, "c": 8.249}, "sites": [["Cu", "4b", 0.25, 0.2025, 0], ["Au", "4b", 0.25, 0.2144, 0.3236], ["Al", "4b", 0.25, 0.2072, 0.6523]], "relaxed_in": "r²SCAN", "starting_structure": "a calculated one from the Alexandria database"}, "ground_state": {"method": "r²SCAN", "program": "dft", "energy_above_hull_meV_per_atom": 9, "magnetic_order": "none"}, "notes_on_the_results": {"notes": ["The plasma frequency is 8.02 eV along a, 7.55 along b and 6.54 along c, with a root mean square of 7.40. On their own k-mesh, these sums have 0.26 states per eV and atom at the Fermi level.", "The resistivity times λ is 8.73 × 10⁻¹⁶ Ω m² along a, 9.47 along b and 12.2 along c, with a harmonic mean of 9.93."]}, "run_times": {"this_property": ["r²SCAN single point with band energies, 2 runs (6 atoms, 560 k-points): 19 s (bands at 155 k-points) and 35 s (bands at 320 k-points) on 4 vCPUs (AMD EPYC).", "r²SCAN single point with band energies (6 atoms, 560 k-points, bands at 372 k-points): 13 s on 16 vCPUs (AMD EPYC).", "BoltzTraP2, band interpolation and Boltzmann transport, 2 runs (6 atoms, 4 bands): 11 s (155 irreducible k-points) and 13 s (372 irreducible k-points) on 4 vCPUs (AMD EPYC).", "Together these used 8.7 vCPU-minutes."]}}